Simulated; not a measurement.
{"subject": "Diffusion of La in place of Hf, with one Hf vacancy, at charge -5, along the (110) twin boundary of HfO2 (monoclinic)", "series": ["Vacancies, alone or with a guest, diffusing along the (110) twin boundary of HfO2 (monoclinic), in which the moving element or its charge changes", "Diffusion of La in place of Hf, with one Hf vacancy, at charge -5, along grain boundaries of HfO2 (monoclinic), in which the boundary changes"], "method": "Plane-wave PAW r²SCAN, at a cutoff of 540 eV, with no spin–orbit coupling, zero-point energy, tunnelling or entropy. The periodic cell has 324 sites and one defect, 9.5 Å from its images. Its size is fixed, as are the atoms at its second boundary, 16.4 Å away. The perfect crystal's cell has 240 sites, and meshes that are about as dense. A learned potential proposed the defect's forms and the hops between them, some of several atoms at once, within about 4.5 Å of the boundary. An optimiser of ours then relaxed on r²SCAN's forces the forms that might be lowest, and the forms and saddles of the lowest routes, aiming at 0.03 eV/Å, on 2 k-points and with a Gaussian smearing of 0.01 eV. Those runs had no spin. Hops in which atoms pass from site to site in a ring round the cell were left out. Each relaxed hop was traced from end to end, in steps that move no atom by more than about 0.7 Å, so a short one may have no points but its ends and its top. No frequencies were calculated. Each energy is a single point on 2 k-points, with a search for lower electronic states, extrapolated from a smearing of 0.01 eV. In the hybrids that search is the program's lighter one. The other methods are such single points on r²SCAN's deciding structures, on 2 k-points, scaled to their own volume of HfO2: HSE06 (510 eV, lengths × 1), DD-PBE0 (510 eV, lengths × 1.001) and PBEsol (510 eV, lengths × 0.9974). Lengths, charges and moments are r²SCAN's. DD-PBE0 is a dielectric-dependent hybrid, whose share of exact exchange, 0.22, is one over r²SCAN's electronic permittivity of the host. The cell's charge is fixed, on a uniform background, with no correction for its images. Levels are means over the k-points, counted from the perfect crystal's valence edge. One with little share near the defect is the host's. The cell's charge bends the bands, and so shifts them by tenths of an eV or more. A route is a chain of hops that carries La on without end, at least partly along the named direction, and its migration barrier is its highest point over that defect's lowest form. A guest and its vacancy or extra atom travel together, within about half the cell's width, so routes on which they part are left out. The perfect crystal's search was also given the hops of a route that a separate search of ours had found. Of the host's atoms only Hf was sent from site to site, so forms and routes with antisites weren't sought, though any that turned up count. They could raise or lower the barrier. Each migration barrier counts from the lowest state in its own cell, so where the boundary binds the mover it can have a higher one than the crystal and still carry more.", "known_errors": "In random cases with a gap, a second search, twice as hard and on another potential, changed the easiest direction's value by 0.14 eV on average (10% of the mean value), and by over 0.1 eV in 2 of 12, and the other direction's by 0.05 eV on average (3% of the mean value), and by over 0.1 eV in 1 of 10. In tests, mostly of metals' grain boundaries, a new search in a cell of about twice the area changed the easiest direction's value by 0.15 eV on average (8% of the mean value), and by over 0.1 eV in 7 of 12, and the other direction's by 0.13 eV on average (6% of the mean value), and by over 0.1 eV in 3 of 11. One ordered boundary or interface at 0 K isn't a real one, which is more disordered and has many routes.", "lab_check": "This sort missed its lab check, of migration barriers in oxides. The mean error of r²SCAN was 2.69 eV for 6 measured activation energies, none in HfO₂ (75% of their size, with all of ours too low). Differences between movers in one oxide were off by 2.33 eV, or 166% of their measured size. A measured one can include the cost of forming the defect, which a migration barrier doesn't.", "clean_boundary": {"method": "r²SCAN", "crystal": "monoclinic", "disorientation_deg": 91.54, "energy_J_m2": 0.547, "excess_volume_A": 0.09, "roomiest_hole_radius_A": 2.13, "roomiest_hole_radius_in_the_bulk_A": 2.03, "repeat_in_coincidence_cells": 1, "found_by": "A search of 1,166 trials on interatomic potentials, ranked by the learned PET-MAD, varied the grains' slide, the boundary's number of atoms and its repeat, at the crystal's composition. r²SCAN relaxed the lowest candidates, and this is the lowest of those that ended soundly, or the simplest that ties with it. A candidate whose thin grains transformed to their middles fell lower, so this form is metastable in this cell."}, "gap_of_the_perfect_crystal_eV": {"r²SCAN": 4.59, "HSE06": 5.68, "DD-PBE0": 6.15, "PBEsol": 4.0}, "in_the_perfect_crystal": [{"defect": "La in place of Hf, with one Hf vacancy", "searched": {"PET-MAD": {"starts": 73, "forms": 74, "paths": 133}, "r²SCAN": {"forms": 30, "paths": 19, "further_tops_looked_at": 5}}, "forms": [{"form": "A", "La": {"neighbours_A": {"O": [2.19, 2.29, 2.31, 2.46, 2.56, 2.76]}, "next_atom_beyond_those_A": 2.97, "Voronoi_volume_A3": 14.2, "from_the_nearest_Hf_site_A": 0.67, "Bader_charge_e": 2.16}, "emptiest_Hf_site_before_it_was_emptied": {"neighbours_A": {"O": [2.04, 2.05, 2.14, 2.14, 2.16, 2.24, 2.25]}, "next_atom_beyond_those_A": 3.31, "Voronoi_volume_A3": 9.2}, "nearest_atom_to_that_site_now_A": 2.14, "La_to_that_A": 2.68, "host_atoms_well_off_their_sites": 1, "levels": {"r²SCAN": {"highest_filled": {"eV": 0.51, "share_near_the_defect": 0.75}, "lowest_empty": {"eV": 4.63, "share_near_the_defect": 0.01}}, "HSE06": {"highest_filled": {"eV": 0.55, "share_near_the_defect": 0.76}, "lowest_empty": {"eV": 5.73, "share_near_the_defect": 0.01}}}, "over_the_lowest_form_eV": {"r²SCAN": 0.0}}, {"form": "B", "La": {"neighbours_A": {"O": [2.21, 2.27, 2.35, 2.36, 2.49, 2.54, 2.56]}, "next_atom_beyond_those_A": 3.34, "Voronoi_volume_A3": 12.9, "from_the_nearest_Hf_site_A": 0.25, "Bader_charge_e": 2.13}, "emptiest_Hf_site_before_it_was_emptied": {"neighbours_A": {"O": [2.04, 2.05, 2.14, 2.14, 2.16, 2.24, 2.25]}, "next_atom_beyond_those_A": 3.31, "Voronoi_volume_A3": 9.2}, "nearest_atom_to_that_site_now_A": 2.13, "La_to_that_A": 3.21, "levels": {"r²SCAN": {"highest_filled": {"eV": 0.47, "share_near_the_defect": 0.74}, "lowest_empty": {"eV": 4.63, "share_near_the_defect": 0.01}}}, "over_the_lowest_form_eV": {"r²SCAN": 0.73}}, {"form": "C", "La": {"neighbours_A": {"O": [2.26, 2.3, 2.3, 2.36, 2.44, 2.45, 2.51]}, "next_atom_beyond_those_A": 3.26, "Voronoi_volume_A3": 12.5, "from_the_nearest_Hf_site_A": 0.18, "Bader_charge_e": 2.13}, "emptiest_Hf_site_before_it_was_emptied": {"neighbours_A": {"O": [2.04, 2.05, 2.14, 2.14, 2.16, 2.24, 2.25]}, "next_atom_beyond_those_A": 3.31, "Voronoi_volume_A3": 9.2}, "nearest_atom_to_that_site_now_A": 2.17, "La_to_that_A": 3.24, "levels": {"r²SCAN": {"highest_filled": {"eV": 0.53, "share_near_the_defect": 0.72}, "lowest_empty": {"eV": 4.62, "share_near_the_defect": 0.02}}}, "over_the_lowest_form_eV": {"r²SCAN": 0.81}}, {"form": "D", "La": {"neighbours_A": {"O": [2.17, 2.24, 2.37, 2.42, 2.46, 2.48, 2.55]}, "next_atom_beyond_those_A": 3.34, "Voronoi_volume_A3": 12.6, "from_the_nearest_Hf_site_A": 0.2, "Bader_charge_e": 2.1}, "emptiest_Hf_site_before_it_was_emptied": {"neighbours_A": {"O": [2.04, 2.05, 2.14, 2.14, 2.16, 2.24, 2.25]}, "next_atom_beyond_those_A": 3.31, "Voronoi_volume_A3": 9.2}, "nearest_atom_to_that_site_now_A": 2.04, "La_to_that_A": 3.77, "levels": {"r²SCAN": {"highest_filled": {"eV": 0.87, "share_near_the_defect": 0.89}, "lowest_empty": {"eV": 4.63, "share_near_the_defect": 0.01}}}, "over_the_lowest_form_eV": {"r²SCAN": 0.89}}, {"form": "E", "La": {"neighbours_A": {"O": [2.25, 2.28, 2.35, 2.38, 2.5, 2.52, 2.55, 2.57]}, "next_atom_beyond_those_A": 3.39, "Voronoi_volume_A3": 11.9, "from_the_nearest_Hf_site_A": 0.22, "Bader_charge_e": 2.12}, "emptiest_Hf_site_before_it_was_emptied": {"neighbours_A": {"O": [2.04, 2.05, 2.14, 2.14, 2.16, 2.24, 2.25]}, "next_atom_beyond_those_A": 3.31, "Voronoi_volume_A3": 9.2}, "nearest_atom_to_that_site_now_A": 2.09, "La_to_that_A": 3.26, "host_atoms_well_off_their_sites": 2, "levels": {"r²SCAN": {"highest_filled": {"eV": 0.69, "share_near_the_defect": 0.68}, "lowest_empty": {"eV": 4.62, "share_near_the_defect": 0.01}}}, "over_the_lowest_form_eV": {"r²SCAN": 1.74}}], "main_hops": [{"hop": 1, "between_forms": ["B", "C"], "atoms_that_move_A": [["La", 3.03]], "La_at_the_top": {"neighbours_A": {"O": [2.2, 2.23, 2.24]}, "next_atom_beyond_those_A": 2.58, "Voronoi_volume_A3": 14.9, "Bader_charge_e": 2.11}, "levels": {"r²SCAN": {"highest_filled": {"eV": 0.4, "share_near_the_defect": 0.68}, "lowest_empty": {"eV": 4.62, "share_near_the_defect": 0.02}}}, "top_over_its_two_ends_eV": {"r²SCAN": [0.94, 0.86]}, "top_over_the_lowest_form_eV": {"r²SCAN": 1.67}}, {"hop": 2, "between_forms": ["E", "D"], "atoms_that_move_A": [["Hf", 2.62], ["O", 1.3], ["O", 1.08]], "Hf_at_the_top": {"neighbours_A": {"O": [1.92, 1.99, 2.08, 2.12]}, "next_atom_beyond_those_A": 2.44, "Voronoi_volume_A3": 11.3, "Bader_charge_e": 2.69}, "levels": {"r²SCAN": {"highest_filled": {"eV": 0.34, "share_near_the_defect": 0.82}, "lowest_empty": {"eV": 4.63, "share_near_the_defect": 0.04}}, "HSE06": {"highest_filled": {"eV": 0.35, "share_near_the_defect": 0.82}, "lowest_empty": {"eV": 5.73, "share_near_the_defect": 0.04}}}, "top_over_its_two_ends_eV": {"r²SCAN": [1.3, 2.15]}, "top_over_the_lowest_form_eV": {"r²SCAN": 3.04}}], "lowest_route_in_any_direction": {"hops_in_a_repeat": 12, "repeat_A": 5.29, "highest_hop": 2, "migration_barrier_eV": {"r²SCAN": 3.04, "HSE06": 2.99, "DD-PBE0": 2.97, "PBEsol": 2.88}}}], "at_the_boundary": [{"defect": "La in place of Hf, with one Hf vacancy", "searched": {"PET-MAD": {"starts": 153, "forms": 200, "paths": 333}, "r²SCAN": {"forms": 62, "paths": 17, "further_tops_looked_at": 15}}, "forms": [{"form": "A", "La": {"height_A": 0.05, "neighbours_A": {"O": [2.29, 2.32, 2.33, 2.43, 2.46, 2.63, 2.71, 2.75]}, "next_atom_beyond_those_A": 3.43, "Voronoi_volume_A3": 13.1, "from_the_nearest_Hf_site_A": 0.35, "Bader_charge_e": 2.14}, "emptiest_Hf_site_before_it_was_emptied": {"height_A": 0.08, "neighbours_A": {"O": [2.0, 2.03, 2.05, 2.08, 2.16, 2.26]}, "next_atom_beyond_those_A": 3.02, "Voronoi_volume_A3": 9.6}, "nearest_atom_to_that_site_now_A": 1.91, "La_to_that_A": 5.76, "levels": {"r²SCAN": {"highest_filled": {"eV": 0.67, "share_near_the_defect": 0.46}, "lowest_empty": {"eV": 4.67, "share_near_the_defect": 0.0}}, "HSE06": {"highest_filled": {"eV": 0.74, "share_near_the_defect": 0.48}, "lowest_empty": {"eV": 5.77, "share_near_the_defect": 0.0}}}, "over_the_lowest_form_eV": {"r²SCAN": 0.0}}, {"form": "B", "La": {"height_A": 1.81, "neighbours_A": {"O": [2.28, 2.29, 2.3, 2.39, 2.48, 2.49, 2.52, 2.52]}, "next_atom_beyond_those_A": 3.49, "Voronoi_volume_A3": 12.0, "from_the_nearest_Hf_site_A": 0.28, "Bader_charge_e": 2.14}, "emptiest_Hf_site_before_it_was_emptied": {"height_A": 2.05, "neighbours_A": {"O": [2.04, 2.1, 2.11, 2.12, 2.16, 2.24, 2.29]}, "next_atom_beyond_those_A": 3.22, "Voronoi_volume_A3": 9.3}, "nearest_atom_to_that_site_now_A": 1.94, "La_to_that_A": 5.14, "levels": {"r²SCAN": {"highest_filled": {"eV": 0.9, "share_near_the_defect": 0.74}, "lowest_empty": {"eV": 4.57, "share_near_the_defect": 0.0}}, "HSE06": {"highest_filled": {"eV": 0.98, "share_near_the_defect": 0.74}, "lowest_empty": {"eV": 5.67, "share_near_the_defect": 0.0}}}, "over_the_lowest_form_eV": {"r²SCAN": 0.05}}, {"form": "C", "La": {"height_A": 1.59, "neighbours_A": {"O": [2.24, 2.3, 2.38, 2.45, 2.53, 2.54, 2.79, 2.81]}, "next_atom_beyond_those_A": 2.99, "Voronoi_volume_A3": 13.1, "from_the_nearest_Hf_site_A": 0.56, "Bader_charge_e": 2.16}, "emptiest_Hf_site_before_it_was_emptied": {"height_A": 0.08, "neighbours_A": {"O": [2.0, 2.03, 2.05, 2.08, 2.16, 2.26]}, "next_atom_beyond_those_A": 3.02, "Voronoi_volume_A3": 9.6}, "nearest_atom_to_that_site_now_A": 1.92, "La_to_that_A": 3.61, "levels": {"r²SCAN": {"highest_filled": {"eV": 0.63, "share_near_the_defect": 0.6}, "lowest_empty": {"eV": 4.71, "share_near_the_defect": 0.0}}}, "over_the_lowest_form_eV": {"r²SCAN": 0.07}}], "main_hops": [], "lowest_route_along_[001]": "None was finished.", "lowest_route_along_the_normal_to_[001]": "None was finished."}], "no_result": "These searches give no migration barrier along the boundary.", "run_times": ["search for forms and paths on the learned potential PET-MAD, 2 runs (239 to 323 atoms): 3 to 22,640 s each on 16 vCPUs (AMD EPYC, AMD EPYC 9755).", "r²SCAN relaxations of forms, paths and saddles in the DFT code, 85 runs (239 to 323 atoms): 12 to 682 s each on one H100.", "search for forms and paths on the learned potential PET-MAD, 19 runs (239 to 323 atoms): 2 to 14,727 s each on 8 vCPUs (AMD EPYC, AMD EPYC 9755, Intel Xeon).", "r²SCAN single point, with a search for lower electronic states, in the DFT code, 10 runs (239 to 323 atoms): 27 to 66 s each on one H100.", "HSE06 stresses of the perfect crystal, for its lattice, in the DFT code (12 atoms): 42 s on 16 vCPUs (AMD EPYC).", "HSE06 single point, with a search for lower electronic states, in the DFT code, 4 runs (239 to 323 atoms): 84 to 177 s each on one H100.", "r²SCAN electronic permittivity of the perfect crystal (12 atoms): 29 s on 16 vCPUs (AMD EPYC).", "DD-PBE0 stresses of the perfect crystal, for its lattice, in the DFT code (12 atoms): 34 s on 16 vCPUs (AMD EPYC).", "DD-PBE0 single point, with a search for lower electronic states, in the DFT code, 3 runs (239 to 323 atoms): 94 to 203 s each on one H100.", "PBEsol stresses of the perfect crystal, for its lattice, in the DFT code (12 atoms): 10 s on 16 vCPUs (AMD EPYC).", "PBEsol single point, with a search for lower electronic states, in the DFT code, 3 runs (239 to 323 atoms): 22 to 36 s each on one H100.", "r²SCAN single point, with a search for lower electronic states, in the DFT code, 2 runs (239 to 324 atoms): 28 to 47 s each on one H200.", "HSE06 single point, with a search for lower electronic states, in the DFT code, 2 runs (240 to 324 atoms): 86 to 142 s each on one H200.", "DD-PBE0 single point, with a search for lower electronic states, in the DFT code, 3 runs (239 to 324 atoms): 90 to 173 s each on one H200.", "PBEsol single point, with a search for lower electronic states, in the DFT code, 3 runs (239 to 324 atoms): 17 to 27 s each on one H200.", "r²SCAN band edges of the perfect crystal (12 atoms): 5 s on 16 vCPUs (AMD EPYC).", "HSE06 band edges of the perfect crystal (12 atoms): 14 s on 16 vCPUs (AMD EPYC).", "DD-PBE0 band edges of the perfect crystal (12 atoms): 16 s on 16 vCPUs (AMD EPYC).", "PBEsol band edges of the perfect crystal (12 atoms): 4 s on 16 vCPUs (AMD EPYC).", "r²SCAN relaxations of forms, paths and saddles in the DFT code, 49 runs (239 atoms): 110 to 3,281 s each on 16 vCPUs (AMD EPYC)."]}